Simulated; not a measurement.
{"film": "Ru", "face": "Ru(0001)", "precursor": "Ru3(CO)12", "co_reactants": ["HCHO"], "about": "A calculated cycle of thermal atomic layer deposition (ALD), in growth on one face of the film itself, so it says nothing of nucleation on another material. Its values are calculated, and use a measurement only where they say so. The precursor and the process may never have been tried, and volatility wasn't calculated. * marks an adsorbed species, (g) a gas and (s) a solid. Formulas show which atoms are joined, and no multiple bonds.", "caveat": "In rev-vdW-DF2's tests of this slab with Cl, CO and an adatom, a finer k-mesh than the energies' moved an energy of adsorption by up to 0.01 eV (0.5%), a wider cell (where the site was the same) by 0.01 eV (0.6%), and more held layers by 0.07 eV (3.3%), where the percentages are of those energies' mean size.", "series": ["Thermal ALD on Ru(0001) with HCHO, in which the metal's precursor changes", "Thermal ALD on Ru(0001) from Ru3(CO)12, in which the co-reactant changes", "Thermal ALD from Ru3(CO)12 and HCHO, in which the film or its face changes"], "conditions": "Ru3(CO)12 at 10 Pa for 2 s, then HCHO at 100 Pa for 10 s, each followed by 5 s in vacuum. Single Ru(CO)4 units are in equilibrium with larger molecules, which are taken to land as such units with no barrier.", "method": {"slab": "The slab was cut from the crystal at rev-vdW-DF2's lattice (a = 2.711, c = 4.276 Å), and is 6.4 Å thick, with its lowest 50% of atoms held.", "dft": "Plane-wave PAW DFT in our DFT code. Each adsorbed fragment and each step was calculated alone on a slab about 11 to 14 Å wide. Learned potentials proposed poses and paths, and rev-vdW-DF2 gave the structures and the adsorbates' harmonic vibrations. r²SCAN+rVV10, optB88-vdW and RPBE are single points on those. optB88-vdW is close kin to rev-vdW-DF2, so their agreement shows little. RPBE has no dispersion, and can leave a molecule unbound on those structures, which acts as a false barrier to its landing, so its kinetics means little for bulky precursors.", "network": "The steps were listed by rule: the loss of each ligand, the scissions of small fragments, chosen transfers of H and of ligands, and the ways to volatile products. A step outside that list may be faster. A metal complex or silane that any of our cycles doses is taken only in the pose in which it lands, even where a step makes it on the face. Some have a form that is lower by 0.2 to about 2 eV, so such a step can be far too slow. No step here joins C* to C2*, which can matter. ", "rates": "Harmonic transition-state theory, on the adsorbates' own modes less a saddle's lowest, with those under 50 cm⁻¹ raised to that, and ideal gases with their full entropy. There's no tunnelling, and equivalent paths count once. Diffusion and a molecule's landing in its adsorbed state are assumed to have no barrier. An atom joins or leaves a solid, with no barrier, as a bare adatom. On a flat face a lone one usually lies well above the solid, so the last ligand may leave more easily at a real step or island. A metal atom can also do so with one of the face's O, as at a kink, and in a further run with one halogen. Either can give etching, which may or may not be real. Where DFT's layers of a compound film's own elements, or of Al or Zn, gather into islands, atoms also pass straight between those and the solids, which can speed etching as well as growth, though a step's values are a lone adatom's. Other atoms first have to leave theirs.", "simulation": "Our own mean-field rate equations, with 15 sites a nm² and nothing fitted to measurements, ran from the clean face for up to 100 cycles. Residues can go on building up for thousands, so even a growth that isn't marked as still changing may later fall, or stop. By-products never return, one with a metal, Si or B but no C or H leaves no faster than its vapour pressure in that functional allows (where it isn't also a reactant, and the calculated solids and 100 Pa of O2 can make it up; RPBE's is often many powers of ten above the others', and can give false etching), and the face keeps its structure. In a cycle, residues stay on top and block the face, and a solid that their chemical potentials favour is only noted. The precursor was also run by itself, on the steps that all its cycles on this face share, and once more with its metal's carbides, nitrides, oxides and phosphides free to grow and one atomic layer of the film within reach. Any carbon of its own can also become graphite, with no barrier, in a third such run, and in no other. In those three its own O, and its N except on a nitride, are crowded as its other fragments are. No other solid has a surface of its own, so the model can miss the growth of an oxide that ends a real window. The cycles ended sooner only where they repeated exactly, or were very slow to integrate. Any others are marked as still changing if their deposit varied by over 5% plus 0.005 atoms a nm² in the last 30, unless they swing. A swing's mean can depend on the time steps. Bare foreign adatoms that are under 1e-20 a site name no solid, unless the face also holds islands of them, or bare carbon chains.", "crowding": "A fragment's binding weakens as in DFT's layers of it, or of one with the same two or more atoms other than H, and steeply beyond the densest, which a small cell can make too sharp for a large ligand. Any other, and NH3, is raised by the layer's spreading pressure times its van der Waals footprint, and if it's volatile by at most its binding. Any attraction in DFT's layers is left out, unless single atoms gather into islands. A gas with a calculated vapour pressure counts as volatile above 1e-4 Pa, a sharp switch that can itself start or stop the growth. Only this cycle's own layers lend their curves, so another cycle on this face may crowd the same fragment differently. A molecule that may lie on top of the layer takes almost no room, so one that evaporates slowly can pile up past a layer. A metal complex's saddle is raised as its reactants are, and any other by the mean of its two sides. There are no hydrogen bonds between unlike species, so NH3 and H2O are hindered too much. In 5678 of our rev-vdW-DF2 calculations of a fragment or a saddle in a layer of another, made after this rule was chosen, the mean rise was 0.52 eV, and 0.80 eV by this rule, whose mean error was 0.50 eV (77% of the rises' mean size). 40% of those layers were of O, CO, Cl or F, and 75% on pure metals. A full layer can jam, since a step's products need their whole size in it, which can give a false lack of growth. Growth can be very sensitive to those sizes: making one residue 7% smaller cut one cycle's a hundredfold, and giving fragments that differ only in H their own sizes, in place of one, moved some onsets by over 200 K, in several functionals alike. The model also assumes that H crowds only H, that bare metal atoms crowd only each other, that a co-reactant's own O, N, halogen, Si, B, Al or Zn species crowd only each other (but for O beside a halide or oxide precursor), and that all the rest crowd each other. In DFT's layers those groups do crowd each other. The assumption stands in for a real layer's defects and for reactions on top of it, so the groups' amounts can add up to more than a real face holds. One further run has a single group."}, "checks_against_measurements": ["This model missed our pass mark against published processes (70% of each outcome right, and temperatures within 50 K, better than guessing their median and 75% in order). So did an earlier version, whose cases guided its changes. It ran at its own doses, on flat faces, and is fitted to no case, but wasn't built blind to any. Growth counted, self-limited or not, at any temperature that the paper tried, unless one foreign solid stayed favoured. The figures are rev-vdW-DF2's. Its new cases are too few for a pass. Of 6 processes that grew the metal, it grew it in 3, but all of those are just old cases with one more dose. In 6 that grew an oxide or a nitride, it grew no metal, but nothing else either. For 7 precursors, its temperatures of decomposition were a mean 219 K from the published ones (42% of the absolute temperature; +162 K with its sign), or 120 K (23%; +40 K) if their carbon can become graphite, against 85 K for guessing their median. Many of the published ones are only upper bounds, and one is disputed. On the old cases, which are no test of the changes, it grew the metal in 19 of the 24 that did (RPBE in 4, and rev-vdW-DF2 in 2 if every adsorbate crowds every other), and wrongly in 3 of the 11 that didn't. It was off by 78 K (16%; +58 K) in 18 lowest reported temperatures of growth, against 47 K for guessing, and by 267 K (50%; +255 K) in 8 of decomposition, or 126 K (24%; +37 K) with graphite, against 86 K. Temperatures outside 50 to 650 °C count as those ends, and without graphite 9 of the 15 precursors didn't decompose below 650 °C. Most of the processes that grew the metal burn the ligands of Ru, Rh or Ir, and none confirms the model's growth from a chloride, or of a silicide or an aluminide.", "Against the tabulated enthalpies of 26 whole reactions of 12 precursors (halides, carbonyls and RuO₄), for each molecule of precursor, the mean absolute error was 1.57 eV (47% of the mean size) in rev-vdW-DF2, 1.59 (47%) in r²SCAN+rVV10, 1.94 (57%) in optB88-vdW and 1.76 (52%) in RPBE. Every one was too far uphill in every method, so the methods' spread doesn't show this error. VASP repeated three of them in all but RPBE, and was a further 0.05 to 0.36 eV uphill (2% to 13% of the error). In rev-vdW-DF2, 93 differences between them of over 0.3 eV (5.1 on average) were 15% off, and 95% had the right sign. So rev-vdW-DF2 missed our pass mark (0.5 eV and 15%). For 3 that burn two precursors' ligands, the mean absolute error was 5.53 eV (8.9% of the mean size) in rev-vdW-DF2, 4.46 (7.1%) in r²SCAN+rVV10, 5.67 (9.1%) in optB88-vdW and 4.88 (7.8%) in RPBE. So rev-vdW-DF2 missed our pass mark (the same).", "Against 15 barriers of small molecules on Ru, Rh, Ir and NiAl, derived from measurements (three are those of functionals that match molecular beams, one of them RPBE), the mean absolute error was 0.41 eV (46% of the mean size) in rev-vdW-DF2, 0.50 (55%) in r²SCAN+rVV10, 0.35 (39%) in optB88-vdW and 0.16 (18%) in RPBE. On average rev-vdW-DF2 put the 7 from the gas 0.56 eV (77%) too low, the 5 splittings on the surface 0.29 eV (31%) too low and the 3 recombinations 0.28 eV (22%) too high. In rev-vdW-DF2, 29 differences between them of over 0.2 eV (0.87 on average) were 58% off, and 86% had the right sign. So rev-vdW-DF2 missed our pass mark (0.2 eV and 25%, with differences under 50% off and 85% right in sign). RPBE met it. Trends between faces are barely tested. No measured case had a halogen, a precursor or a large ligand, or was on Mo or a silicide.", "Against 9 binding energies of H, O and small molecules on Ru, Rh and Ir, derived from measurements, the mean absolute error was 0.33 eV (29% of the mean size) in rev-vdW-DF2, 0.49 (43%) in r²SCAN+rVV10, 0.33 (29%) in optB88-vdW and 0.29 (25%) in RPBE. In rev-vdW-DF2, all of them were too strong. RPBE's error is mostly that of NH₃ and two alkanes, which it binds too weakly or not at all. In rev-vdW-DF2, 7 differences between them of over 0.2 eV (0.61 on average) were 25% off, and 100% had the right sign. So rev-vdW-DF2 missed our pass mark (0.2 eV and 25%, with differences under 50% off and 85% right in sign). Trends between faces are barely tested. No measured case had a halogen, a precursor or a large ligand, or was on Mo or a compound."], "this_network": {"fragments": 37, "steps": {"with a saddle": 55, "with no saddle on their lowest proposed path": 2, "with an estimated top": 1}, "layers": 10}, "how_steps_are_given": "Each functional's list is the reaction energy and the barrier (electronic, in eV), and log10 of the rate constant per second at 200, 300 and 400 °C. All are for the bare face, and count from reactants that lie apart, so crowding changes them. A rate is the constant times each reactant's coverage, and a landing's is for one site at its dose's pressure. The bonds and the prefactor are rev-vdW-DF2's, and the prefactor goes with the electronic barrier at 300 °C. The lists of fastest steps rank only scissions, chosen transfers and desorption, and not additions or most other reverse steps, which may be faster.", "cycle": {"simulation": "rev-vdW-DF2's at 100 °C", "outcome": "unlimited growth, with solid C favoured", "its last cycle's balance for each Ru atom, to two figures, without traces but with side reactions, which an endless supply of gas can make huge": "0.33 Ru3(CO)12(g) + 1500 HCHO(g) → Ru(s) + 1500 CO(g) + 1500 H2(g)", "route": "One closed route along that cycle's net flows, for one unit of Ru. Others run beside it, so its net reaction needn't be the balance. On balance this route takes up no HCHO.", "net": {"reaction": "1/3 Ru3(CO)12(g) → Ru(s) + 4 CO(g)", "electronic energy, and free energy at 200, 300 and 400 °C with each gas at 1 bar, in eV": {"rev-vdW-DF2": [3.2, 0.4, -0.13, -0.66], "r²SCAN+rVV10": [3.44, 0.64, 0.11, -0.41], "optB88-vdW": [3.18, 0.38, -0.15, -0.68], "RPBE": [2.75, -0.05, -0.58, -1.11]}, "agreement": "The functionals disagree on the sign at 300 °C, where they differ by up to 0.69 eV, or 285% of its mean size.", "by_other_methods": {"about": "Enthalpy at 298 K, partly from measurement. The gases and the solid's free atoms are in each method, in Gaussians, with rev-vdW-DF2's vibrations. The atoms condense by their elements' measured enthalpies of sublimation (CRC Handbook, 2000), and a compound forms from its elements in rev-vdW-DF2. It has no spin–orbit coupling, whose lowering of a heavy atom would put deposition further downhill. No rate or simulation uses it. Against the tabulated enthalpies of 12 reductions of gaseous halides and oxides by H₂, the mean absolute error was 0.46 eV (20% of the mean size) in ωB97M-V, 0.55 (23%) in ωB97M(2) and 0.35 (15%) in CCSD(T). So ωB97M-V missed our pass mark (0.5 eV and 15%). On the 26 reactions by which the slabs' methods were checked, the mean absolute error was 0.72 eV (21% of the mean size) in ωB97M-V, 0.85 (25%) in ωB97M(2) and 0.32 (9.4%) in CCSD(T). On the 3 that burn ligands, the mean absolute error was 1.68 eV (2.7% of the mean size) in ωB97M-V, 1.68 (2.7%) in ωB97M(2) and 0.32 (2.1%) in CCSD(T) (on the 1 that gave a value). No scored case had Rh or Ir.", "enthalpy_at_25_°C_eV": {"ωB97M-V": 1.38, "ωB97M(2)": 2.49}}}, "doses": [{"dose": "Ru3(CO)12", "sum": "1/3 Ru3(CO)12(g) → Ru(s) + 4 CO(g)", "steps": [{"step": "Ru3(CO)12(g) → 3 Ru(CO)4*", "times": "1/3", "rev-vdW-DF2": [-8.9, 0.0, 3.5, 3.4, 1.7], "r²SCAN+rVV10": [-10.4, 0.0, 3.5, 3.5, 3.3], "optB88-vdW": [-8.04, 0.0, 3.5, 3.4, 1.8], "RPBE": [-4.17, 0.0, -3.2, -6.9, -9.4]}, {"step": "Ru(CO)4* → Ru(CO)3* + CO*", "rev-vdW-DF2": [-0.49, 0.24, 11.0, 11.5, 11.9], "r²SCAN+rVV10": [-0.46, 0.36, 9.8, 10.5, 11.0], "optB88-vdW": [-0.59, 0.1, 12.5, 12.8, 12.9], "RPBE": [-0.72, 0.0, 13.0, 13.1, 13.1], "bonds_at_the_saddle": "Ru–O 2.75 Å", "log10_prefactor": 13.6}, {"step": "Ru(CO)3* → Ru(CO)2* + CO*", "note": "Its top isn't a converged saddle, but is held where a learned potential's was.", "rev-vdW-DF2": [-0.11, 0.21, 11.0, 11.3, 11.6], "r²SCAN+rVV10": [-0.18, 0.24, 10.7, 11.1, 11.4], "optB88-vdW": [-0.08, 0.23, 10.8, 11.2, 11.5], "RPBE": [-0.05, 0.26, 10.4, 10.9, 11.2], "log10_prefactor": 13.2}, {"step": "Ru(CO)2* → Ru(CO)* + CO*", "rev-vdW-DF2": [0.18, 0.41, 9.1, 9.9, 10.5], "r²SCAN+rVV10": [0.25, 0.51, 8.0, 9.0, 9.7], "optB88-vdW": [0.07, 0.33, 10.0, 10.6, 11.1], "RPBE": [-0.23, 0.13, 12.1, 12.4, 12.6], "bonds_at_the_saddle": "Ru–O 3.27 Å", "log10_prefactor": 13.5}, {"step": "Ru(CO)* → Ru* + CO*", "rev-vdW-DF2": [-0.19, 0.27, 10.0, 10.5, 10.9], "r²SCAN+rVV10": [-0.21, 0.27, 9.9, 10.5, 10.8], "optB88-vdW": [-0.22, 0.26, 10.1, 10.5, 10.9], "RPBE": [-0.22, 0.31, 9.6, 10.2, 10.6], "bonds_at_the_saddle": "Ru–C 2.84 Å", "log10_prefactor": 12.9}, {"step": "CO* → CO(g)", "times": "4", "rev-vdW-DF2": [2.03, 2.03, -5.3, -1.7, 0.8], "r²SCAN+rVV10": [2.22, 2.22, -7.3, -3.4, -0.6], "optB88-vdW": [1.99, 1.99, -4.8, -1.3, 1.1], "RPBE": [1.65, 1.65, -1.2, 1.7, 3.7], "log10_prefactor": 16.2}, {"step": "Ru* → Ru(s)", "reaction_energy_eV": {"rev-vdW-DF2": -1.34, "r²SCAN+rVV10": -1.37, "optB88-vdW": -1.26, "RPBE": -1.24}}]}]}, "competing_reactions": {"fastest_steps_of_each_reactant_and_ligand": {"Ru(CO)4*": [{"step": "Ru(CO)4* → Ru(CO)3* + CO*", "values": "as above"}, {"step": "Ru(CO)4* → Ru(CO)4(g)", "rev-vdW-DF2": [4.19, 4.19, -25.0, -17.3, -11.9], "r²SCAN+rVV10": [4.85, 4.85, -32.2, -23.2, -16.9], "optB88-vdW": [3.91, 3.91, -22.1, -14.8, -9.8], "RPBE": [2.11, 2.11, -3.0, 1.0, 3.7], "log10_prefactor": 19.5}], "HCHO*": [{"step": "HCHO* → HCO* + H*", "rev-vdW-DF2": [-0.42, 0.13, 13.0, 13.1, 13.1], "r²SCAN+rVV10": [-0.5, 0.1, 13.0, 13.1, 13.1], "optB88-vdW": [-0.33, 0.21, 12.5, 12.7, 12.8], "RPBE": [-0.37, 0.14, 13.0, 13.1, 13.1], "bonds_at_the_saddle": "C–H 1.52 Å", "log10_prefactor": 14.2}, {"step": "HCHO* → CH2* + O*", "rev-vdW-DF2": [-1.17, 0.83, 5.0, 6.5, 7.6], "r²SCAN+rVV10": [-1.35, 0.89, 4.5, 6.0, 7.2], "optB88-vdW": [-1.08, 0.82, 5.2, 6.7, 7.7], "RPBE": [-1.02, 0.85, 4.9, 6.4, 7.5], "bonds_at_the_saddle": "C–O 2.03 Å", "log10_prefactor": 13.8}, {"step": "HCHO* → HCHO(g)", "rev-vdW-DF2": [1.39, 1.39, 3.1, 5.5, 7.2], "r²SCAN+rVV10": [1.61, 1.61, 0.8, 3.6, 5.6], "optB88-vdW": [1.36, 1.36, 3.5, 5.8, 7.4], "RPBE": [0.59, 0.59, 11.7, 12.6, 13.1], "log10_prefactor": 17.8}], "CO*": [{"step": "CO* → CO(g)", "values": "as above"}, {"step": "CO* → C* + O*", "rev-vdW-DF2": [-0.25, 2.03, -8.7, -5.1, -2.5], "r²SCAN+rVV10": [-0.44, 2.07, -9.1, -5.4, -2.8], "optB88-vdW": [-0.18, 2.13, -9.8, -5.9, -3.2], "RPBE": [0.21, 2.42, -12.9, -8.5, -5.4], "bonds_at_the_saddle": "C–O 1.77 Å", "log10_prefactor": 12.8}]}, "the_precursor_alone": {"about": "One dose and purge of the precursor on the clean face at 400 °C, in rev-vdW-DF2's simulation.", "gases_given_off_less_taken_up_per_nm2": {"CO(g)": 560000, "Ru(CO)4(g)": -140000, "Ru3(CO)12(g)": -1600}, "left_on_each_nm2": {}, "one_of_its_routes": "Ru(CO)4(g) → Ru(s) + 4 CO(g)", "steps": [{"step": "Ru(CO)4(g) → Ru(CO)4*", "rev-vdW-DF2": [-4.19, 0.0, 0.7, 2.8, 3.7], "r²SCAN+rVV10": [-4.85, 0.0, -1.1, 1.3, 2.9], "optB88-vdW": [-3.91, 0.0, 0.6, 2.7, 3.7], "RPBE": [-2.11, 0.0, 3.7, 3.7, 3.7]}, {"step": "Ru(CO)4* → Ru(CO)3* + CO*", "values": "as above"}, {"step": "Ru(CO)3* → Ru(CO)2* + CO*", "values": "as above"}, {"step": "Ru(CO)2* → Ru(CO)* + CO*", "values": "as above"}, {"step": "Ru(CO)* → Ru* + CO*", "values": "as above"}, {"step": "CO* → CO(g)", "times": "4", "values": "as above"}, {"step": "Ru* → Ru(s)", "values": "as above"}]}, "by_thermodynamics": {"about": "Each reactant's most favourable overall reaction by itself or with the film, whatever its rate, among the calculated solids and this network's gases, by rev-vdW-DF2's free energy at 300 °C.", "Ru3(CO)12": {"reaction": "Ru3(CO)12(g) → 3 Ru(s) + 6 C(s) + 6 CO2(g)", "electronic energy, and free energy at 200, 300 and 400 °C with each gas at 1 bar, in eV": {"rev-vdW-DF2": [-5.62, -7.98, -8.47, -8.93], "r²SCAN+rVV10": [-5.62, -7.99, -8.47, -8.94], "optB88-vdW": [-5.04, -7.4, -7.89, -8.35], "RPBE": [-4.58, -6.95, -7.43, -7.9]}, "agreement": "The functionals agree on the sign at 300 °C, where they differ by up to 1.04 eV, or 13% of its mean size."}, "HCHO": {"reaction": "HCHO(g) → 1/2 CO2(g) + 1/2 CH4(g)", "electronic energy, and free energy at 200, 300 and 400 °C with each gas at 1 bar, in eV": {"rev-vdW-DF2": [-1.35, -1.21, -1.19, -1.17], "r²SCAN+rVV10": [-1.45, -1.31, -1.29, -1.28], "optB88-vdW": [-1.33, -1.19, -1.17, -1.15], "RPBE": [-1.36, -1.22, -1.21, -1.19]}, "agreement": "The functionals agree on the sign at 300 °C, where they differ by up to 0.12 eV, or 10% of its mean size."}}, "decomposition_in_the_gas": {"method": "Single points in Gaussian bases in our DFT code, on PBE0-D3(BJ) structures, for the single steps that a search with the learned potential OrbMol-v2 found likeliest. Saddles have transition-state theory's rates, and bonds that break without one a ceiling, from rejoining at every collision. The rates are for 10 Pa of the vapour in 100 Pa of N2, and are forward ones alone, so less is lost where the products rejoin. Surfaces, chains and routes of several steps aren't counted, and can be far faster. Against 5 measured rates of silanes' and aluminium alkyls' eliminations at high pressure, the rates were off by a mean factor of 18.1 in ωB97M-V, 19.8 in PBE0-D3(BJ) and 86.0 in r²SCAN-D4. As free-energy barriers, in ωB97M-V, 8 differences between them of over 0.2 eV (0.68 on average) were 29% off, and 100% had the right sign. So ωB97M-V missed our pass mark (tenfold, with differences under 50% off and 85% right in sign). No transition metal's rate was checked, nor the slowing at low pressure. These rates aren't in the simulation.", "Ru3(CO)12": {"fastest_at_400_°C": "Ru(CO)4 → Ru(CO)3 + CO", "log10 of a ceiling on the calculated channels' forward rate per second at 200, 300 and 400 °C": {"ωB97M-V": [-1.8, 1.8, 3.9], "PBE0-D3(BJ)": [0.5, 3.7, 4.4], "r²SCAN-D4": [1.1, 4.1, 5.3], "ωB97M(2)": [-1.0, 2.4, 4.8]}, "notes_on_the_results": {"doubts": ["The splitting of Ru3(CO)12 isn't counted as decomposition. In ωB97M-V, under 0.1% of the formula units in 10 Pa are single Ru(CO)4 at 100 °C, and 94.7% at 400 °C. The total lacks their reactions with each other, and the oligomers' own channels, but for a neutral ligand's loss."]}}, "HCHO": {"fastest_at_400_°C": "HCHO → CO + H2", "log10 of the calculated channels' forward rate per second at 200, 300 and 400 °C": {"ωB97M-V": [-27.2, -20.6, -16.0], "PBE0-D3(BJ)": [-26.6, -20.1, -15.5], "r²SCAN-D4": [-25.1, -18.9, -14.5], "ωB97M(2)": [-28.1, -21.3, -16.5], "CCSD(T)": [-27.1, -20.5, -15.9]}}}}, "simulated_growth": {"about": "Simulated every 25 °C. Growth is the metal's atoms a nm² in the last cycle, and counts from 0.15. It's unlimited, as in chemical vapour deposition, if it's over 30 or if a dose of the precursor by itself still deposits over a quarter as much after 200 to 1,900 s of it, on the shared steps, which lack any traps or routes that this cycle's add. That deposit may then still be changing, by tenfold or more. What one reactant deposits otherwise is named at about that share, and etching is a net loss of the metal. Such rates assume an endless supply of gas. Self-limited growth needn't be saturated, since the cycle may clear the residues that stop a reactant by itself. A window is where growth is self-limited, the metal's share of the deposit is within 9 at.% of the film's, the precursor doesn't go on depositing with its residues, and no foreign solid is named. One is named only if it's favoured at the end of every dose (in unlimited growth, of the precursor's), among the elements and the incomplete set of compounds, nearly all binary, that were calculated. The face also has to hold over one atom a nm² of each of its foreign elements, even if only in whole ligands, so a solid may be favoured within a window too. Of several, the one that gains most for each of its atoms is named, though another may be more stable. All four functionals put every checked deposition from a halide, a carbonyl or RuO4 too far uphill, by about half of its enthalpy's mean size, so a lack of growth, or etching, may be false even where they agree.", "doubt": "The precursor's carbon has no sink in the model's main runs, so any that stays shuts the face, and limits the growth by assumption. A lack of deposition by the precursor alone, or a window's upper end, is therefore no sign that it's stable. In the other limit, if its carbon can also become graphite with no barrier, which may be too easy, the precursor alone first goes on depositing at 100 °C in rev-vdW-DF2. Only bare C atoms and chains become graphite, so any other fragments can jam the face, and delay that by over 100 K.", "rev-vdW-DF2": {"outcomes": {"50 °C": "no growth of Ru", "75 °C": "no growth of Ru, with solid C favoured", "100 to 650 °C": "unlimited growth, with solid C favoured"}, "°C": [100, 150, 200, 250, 300, 350, 400], "Ru in a cycle": [1.7, 38, 880, 110, 940, 10000, 140000], "Ru from the precursor alone, with no sink for its carbon": [1.7, 39, 1200, 18000, 160000, 190000, 140000], "Ru from the precursor alone, if its residues can form solids, and its carbon graphite, with no barrier": [1.7, 39, 1200, 18000, 160000, 190000, 140000], "still_changing_in_the_last_cycle": "200 to 225 °C", "C left in broken ligands by its first dose": [0, 0, 0, 0, 0, 0, 0], "at_75_°C_where_the_cycles_give_no_growth": {"left_on_each_nm2": {"CO*": 12, "H*": 5.3}, "most_limiting_step": "CO* → CO(g), in the dose and purge of HCHO. Its barrier on the bare face is 2.03 eV. Made ten times faster both ways, it raises the growth a few cycles later from 0.062 to 0.92, the most of 7 tried that pile up no residue. Over the last 20 of 200 more cycles the mean growth is 0.92 with that haste, and 0.062 without."}}, "r²SCAN+rVV10": {"outcomes": {"50 to 75 °C": "no growth of Ru", "100 °C": "no growth of Ru, with solid C favoured", "125 to 650 °C": "unlimited growth, with solid C favoured"}, "°C": [100, 150, 200, 250, 300, 350, 400], "Ru in a cycle": [0, 4.4, 78, 1400, 15000, 110000, 220000], "Ru from the precursor alone, with no sink for its carbon": [0.059, 4.5, 86, 1800, 22000, 170000, 220000], "Ru from the precursor alone, if its residues can form solids, and its carbon graphite, with no barrier": [0.059, 4.5, 86, 1800, 22000, 170000, 220000], "C left in broken ligands by its first dose": [0, 0, 0, 0, 0, 0, 0.009], "at_100_°C_where_the_cycles_give_no_growth": {"left_on_each_nm2": {"CO*": 12, "H*": 9.8}, "most_limiting_step": "CO* → CO(g), in the dose and purge of HCHO. Its barrier on the bare face is 2.22 eV. Made ten times faster both ways, it raises the growth a few cycles later from 0.00041 to 0.16, the most of 9 tried that pile up no residue. Over the last 20 of 200 more cycles the mean growth is 0.16 with that haste, and 0.00041 without."}}, "optB88-vdW": {"outcomes": {"50 °C": "no growth of Ru, with solid C favoured", "75 to 650 °C": "unlimited growth, with solid C favoured"}, "°C": [100, 150, 200, 250, 300, 350, 400], "Ru in a cycle": [2.2, 110, 1600, 980, 3700, 81000, 140000], "Ru from the precursor alone, with no sink for its carbon": [2.2, 130, 3200, 42000, 250000, 200000, 140000], "Ru from the precursor alone, if its residues can form solids, and its carbon graphite, with no barrier": [2.2, 130, 3200, 42000, 250000, 200000, 140000], "still_changing_in_the_last_cycle": "200 to 225 °C", "C left in broken ligands by its first dose": [0, 0, 0, 0, 0, 0, 0], "at_50_°C_where_the_cycles_give_no_growth": {"left_on_each_nm2": {"CO*": 12, "H*": 3.9}, "most_limiting_step": "CO* → CO(g), in the dose and purge of HCHO. Its barrier on the bare face is 1.99 eV. Made ten times faster both ways, it raises the growth a few cycles later from 0.021 to 0.21, the most of 7 tried that pile up no residue. Over the last 20 of 200 more cycles the mean growth is 0.21 with that haste, and 0.021 without."}}, "RPBE": {"outcomes": {"50 °C": "unlimited growth", "75 to 650 °C": "unlimited growth, with solid C favoured"}, "°C": [100, 150, 200, 250, 300, 350, 400], "Ru in a cycle": [1200, 21000, 140000, 160000, 150000, 140000, 140000], "Ru from the precursor alone, with no sink for its carbon": [1200, 21000, 140000, 160000, 150000, 140000, 140000], "Ru from the precursor alone, if its residues can form solids, and its carbon graphite, with no barrier": [1200, 21000, 140000, 160000, 150000, 140000, 140000], "C left in broken ligands by its first dose": [0, 0, 0, 0, 0, 0, 0]}, "rev-vdW-DF2, if every adsorbate crowds every other": {"50 to 75 °C": "no growth of Ru", "100 to 125 °C": "unlimited growth", "150 to 650 °C": "unlimited growth, with solid C favoured"}}, "one_simulated_cycle": {"about": "Cycle 100 of rev-vdW-DF2's simulation at 100 °C, on each nm². Only the largest amounts are given.", "doses": [{"dose": "Ru3(CO)12", "gases_given_off_less_taken_up": {"CO(g)": 6.8, "Ru3(CO)12(g)": -0.56, "H2(g)": 0.21}, "left_after_its_purge": {"CO*": 12, "H*": 3.3}}, {"dose": "HCHO", "gases_given_off_less_taken_up": {"CO(g)": 2500, "HCHO(g)": -2500, "H2(g)": 2500}, "left_after_its_purge": {"CO*": 12, "H*": 3.7}}]}, "simulated_window_up_to_400_°C": {"rev-vdW-DF2": "none", "r²SCAN+rVV10": "none", "optB88-vdW": "none", "RPBE": "none", "agreement": "No functional has one.", "rev-vdW-DF2, if every adsorbate crowds every other": "none"}}